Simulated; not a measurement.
{"material": "amorphous SiO₂/largely crystalline HfO₂ with an oxide layer of 50% Pb and 50% Ti", "family": "dipole layers between amorphous silica and largely crystalline hafnia", "design": {"dopant": "Ti", "codopant": "Pb", "share": 50}, "added_cations_1e14_per_cm2": {"Pb": 3.63, "Ti": 3.63}, "method": "Learned potentials made this structure. NEP89 quenched the two films, and PET-MAD relaxed them, and then, with every mass set to 25 u, melted the middle of the stack at 5000 K, held it at 3200 K for 4.5 ps, cooled it to 1400 K in 9 ps and then to 100 K, and relaxed it. r²SCAN at 500 eV (PAW, Γ point, dipole correction) then relaxed it for up to 12 steps, towards 0.12 eV/Å. Atoms tagged 0 stayed where the potentials put them, and those tagged 2 moved as one body. The undoped stacks' and crystalline oxides' values were calculated beforehand in the DFT code, with the same PAW files. A threshold shift is the vacuum step of a blank, which is the same stack with a layer of HfO₂, less this stack's.", "check_against_measurements": "This method missed its check: for six elements, differences between mean shifts were 0.32 V off, where 0.25 was allowed and predicting no change gives 0.44. That supports a large change's direction, and not its size. The other quantities are unchecked. No measured shift was compared for Pb. Measured with Ti alone, in other stacks: about +0.25 V for 1 nm of its oxide (Maeng et al., Applied Physics Letters 96, 082905, 2010).", "limits": "There is no silicon channel, gate metal or fixed charge, and the layer was put at the interface by hand. The potentials have no explicit long-range electrostatics. PET-MAD's energies favour large dipoles more than r²SCAN's do, so it probably exaggerates differences between layers. The slab's free faces can set its gap. The melt's height is fixed by an assumed volume for each oxide, which the added thickness mostly repeats.", "note": "This is one small glass. Its step scatters from glass to glass by 0.6 to 1.2 V, depending on the layer, so only the mean of many is a prediction. A state's shares are as the DFT code divides it among the atoms, and another division would give other shares.", "zero_of_the_shifts": "The blank only adds HfO₂ to HfO₂, which should shift nothing, yet its vacuum step lies 0.26 ± 0.05 V from that of the stack with no layer, for an unknown cause. So the zero of these shifts is unsure by about that much, and those from the blank were mostly more negative than the measured ones.", "threshold_shift_of_all_cells_V": {"mean": -0.456, "standard_error": 0.061, "cells": 127, "mean_from_the_stack_with_no_layer": -0.196}, "r2SCAN": {"vacuum_step_hafnia_less_silica_eV": -0.489, "slab_gap_eV": 2.902, "highest_filled_state_shares": {"O": 0.8, "Si": 0.0, "Hf": 0.03, "Pb": 0.16, "Ti": 0.01}, "lowest_empty_state_shares": {"O": 0.18, "Si": 0.0, "Hf": 0.03, "Pb": 0.03, "Ti": 0.75}, "threshold_shift_V": -0.682, "largest_force_left_eV_per_angstrom": 0.889, "dopants": {"Pb": {"effective_coordination_number": 3.17, "oxygen_bond_angstrom": 2.302, "share_of_its_oxygens_on_Si": 0.0, "share_of_its_oxygens_on_Hf": 0.83}, "Ti": {"effective_coordination_number": 4.86, "oxygen_bond_angstrom": 1.898, "share_of_its_oxygens_on_Si": 0.11, "share_of_its_oxygens_on_Hf": 0.74}}, "Si_O_Si_bridges": 47, "oxygens_on_one_Si": 2, "O_O_bonds": 0}, "structure_from_the_learned_potentials": {"cell_angstrom": [10.5, 10.5, 29.0], "elements": "O O O O O Si Si O O O O O O O Si O O Si O O O Si Si Si Si O O Si O O O Si O Si O O O O O O O Si O O O Si O Si O O Si Si O O Si O Si O O Si Si O O O Si O Si O O Si O Si Hf Hf Hf Hf Hf O O O O Hf O O Hf O Hf Hf Hf O O O O Hf O Hf O O O O O O O O O O O O O O O Hf Hf O Hf O Hf O O O Hf O Hf O O O O Hf O Hf O Hf Hf Hf O O O O O O O O O Hf Pb O Pb O Ti O O Pb O Ti O O O Ti O Ti O O O Pb", "tags": "11101111001111100001111010001011000001101101100001000001001011000110000121212121212221212211122211122221221121121221221211112211111121221221221111111111111111111111", "positions_angstrom": [[2.448, 9.844, 16.099], [2.845, 8.481, 10.684], [2.043, 4.7, 10.025], [6.349, 4.383, 5.645], [7.126, 8.86, 9.312], [4.109, 8.82, 11.684], [1.471, 3.952, 11.382], [5.114, 7.575, 11.487], [3.03, 7.819, 5.998], [0.044, 4.913, 8.376], [10.051, 0.325, 9.799], [7.837, 3.803, 11.948], [8.546, 9.673, 11.62], [5.753, 5.077, 11.378], [1.851, 0.938, 11.23], [4.617, 9.996, 6.166], [5.6, 1.878, 5.652], [1.66, 4.864, 8.432], [2.139, 3.711, 7.4], [3.538, 8.998, 13.166], [7.637, 7.161, 11.267], [6.361, 3.573, 11.323], [2.505, 9.228, 9.281], [7.954, 4.515, 5.91], [6.157, 6.55, 10.82], [3.749, 8.804, 8.346], [10.024, 2.492, 7.331], [2.183, 3.877, 5.779], [6.506, 3.054, 9.789], [4.959, 3.397, 7.725], [1.44, 5.766, 15.147], [9.214, 3.236, 11.314], [3.728, 3.622, 5.349], [8.817, 10.15, 6.046], [9.662, 0.844, 5.314], [1.021, 2.878, 5.184], [1.15, 9.013, 8.344], [5.572, 2.378, 12.134], [6.22, 6.494, 9.188], [2.187, 6.271, 7.837], [10.384, 4.28, 11.716], [4.549, 1.287, 11.453], [5.723, 0.973, 8.124], [9.605, 8.29, 9.719], [2.305, 0.25, 9.825], [6.803, 7.678, 8.196], [1.872, 5.429, 5.37], [10.202, 9.527, 8.828], [5.679, 7.827, 7.027], [3.119, 1.195, 12.219], [5.149, 3.364, 6.097], [10.038, 2.383, 5.703], [9.385, 9.998, 7.547], [8.171, 4.303, 7.525], [5.798, 0.552, 6.542], [4.971, 10.212, 11.313], [9.48, 3.697, 8.273], [8.848, 3.365, 5.163], [9.235, 1.731, 11.937], [4.233, 8.568, 6.832], [8.2, 8.494, 10.519], [9.142, 3.122, 9.717], [7.244, 10.468, 6.162], [8.555, 5.945, 5.393], [9.135, 7.288, 6.112], [1.31, 2.406, 10.878], [5.358, 2.354, 8.881], [8.223, 7.359, 7.471], [0.26, 7.228, 6.29], [1.817, 6.752, 6.325], [8.934, 8.699, 5.311], [9.715, 0.295, 11.388], [0.97, 1.313, 23.401], [5.339, 4.691, 19.802], [3.564, 3.064, 22.316], [2.667, 6.612, 18.675], [8.813, 6.563, 22.292], [3.784, 3.035, 19.988], [2.448, 4.812, 22.02], [9.168, 10.007, 20.199], [7.693, 4.814, 22.008], [2.626, 3.164, 18.15], [4.935, 3.068, 23.789], [7.377, 10.058, 23.826], [6.229, 1.312, 23.412], [1.138, 9.828, 19.651], [3.565, 6.565, 22.313], [7.852, 6.56, 18.547], [8.811, 10.063, 22.291], [2.122, 3.061, 23.837], [4.132, 4.8, 15.055], [9.028, 6.554, 20.208], [1.73, 1.273, 18.091], [6.23, 4.813, 23.409], [10.18, 3.063, 23.767], [0.974, 4.811, 23.402], [2.254, 4.137, 12.769], [9.245, 8.332, 18.288], [6.42, 10.047, 19.928], [4.975, 1.32, 21.83], [4.975, 8.314, 21.829], [7.378, 6.563, 23.823], [2.12, 6.564, 23.829], [3.823, 10.103, 20.153], [7.694, 8.313, 22.005], [10.222, 1.317, 21.811], [1.055, 6.719, 20.014], [1.08, 3.052, 19.697], [10.222, 8.317, 21.812], [4.248, 1.968, 9.99], [4.517, 0.397, 17.851], [6.231, 8.311, 23.407], [7.86, 10.027, 18.47], [7.378, 3.064, 23.825], [0.974, 8.314, 23.4], [3.832, 6.553, 20.277], [3.563, 10.066, 22.312], [4.934, 10.066, 23.784], [6.83, 1.413, 18.323], [2.119, 10.064, 23.833], [2.715, 9.862, 18.129], [6.333, 6.534, 19.941], [5.216, 1.3, 19.688], [9.408, 1.069, 18.213], [10.181, 6.564, 23.767], [4.934, 6.565, 23.789], [6.58, 2.964, 15.938], [5.285, 8.335, 19.732], [7.119, 10.401, 16.486], [5.405, 4.553, 16.516], [1.393, 8.037, 17.881], [0.055, 4.901, 19.658], [8.811, 3.064, 22.292], [0.208, 1.186, 19.716], [2.446, 1.316, 22.017], [10.222, 4.812, 21.815], [9.112, 3.214, 20.033], [2.449, 8.317, 22.019], [4.972, 4.818, 21.83], [4.567, 2.812, 17.394], [10.178, 10.069, 23.766], [7.693, 1.313, 22.014], [4.846, 0.628, 15.048], [8.051, 2.978, 18.376], [6.933, 8.269, 15.445], [1.976, 3.145, 16.045], [8.296, 4.266, 15.055], [6.346, 3.0, 20.107], [5.71, 1.219, 16.516], [4.822, 8.321, 15.543], [6.87, 4.667, 18.304], [0.083, 7.075, 16.304], [9.218, 3.143, 16.71], [10.471, 8.334, 19.732], [6.985, 5.901, 16.131], [1.622, 4.943, 18.209], [6.749, 8.251, 18.1], [3.803, 9.591, 14.909], [9.513, 5.469, 17.988], [2.415, 4.399, 14.679], [0.706, 0.073, 12.037], [4.195, 5.215, 18.087], [3.926, 8.189, 18.268], [0.257, 1.544, 16.13]]}, "structure_after_r2SCAN": {"cell_angstrom": [10.5, 10.5, 29.0], "elements": "O O O O O Si Si O O O O O O O Si O O Si O O O Si Si Si Si O O Si O O O Si O Si O O O O O O O Si O O O Si O Si O O Si Si O O Si O Si O O Si Si O O O Si O Si O O Si O Si Hf Hf Hf Hf Hf O O O O Hf O O Hf O Hf Hf Hf O O O O Hf O Hf O O O O O O O O O O O O O O O Hf Hf O Hf O Hf O O O Hf O Hf O O O O Hf O Hf O Hf Hf Hf O O O O O O O O O Hf Pb O Pb O Ti O O Pb O Ti O O O Ti O Ti O O O Pb", "tags": "11101111001111100001111010001011000001101101100001000001001011000110000121212121212221212211122211122221221121121221221211112211111121221221221111111111111111111111", "positions_angstrom": [[2.897, 9.113, 15.654], [2.825, 8.36, 10.597], [2.08, 4.681, 9.992], [6.349, 4.383, 5.645], [7.118, 8.846, 9.319], [4.132, 8.713, 11.52], [1.57, 3.925, 11.358], [5.148, 7.493, 11.343], [3.03, 7.819, 5.998], [0.044, 4.913, 8.376], [10.063, 0.311, 9.802], [7.898, 3.789, 11.904], [8.578, 9.63, 11.611], [5.795, 4.999, 11.312], [1.91, 0.897, 11.254], [4.617, 9.996, 6.166], [5.6, 1.878, 5.652], [1.66, 4.864, 8.432], [2.139, 3.711, 7.4], [3.549, 8.806, 12.984], [7.666, 7.098, 11.216], [6.424, 3.5, 11.304], [2.494, 9.197, 9.266], [7.954, 4.515, 5.91], [6.196, 6.461, 10.747], [3.749, 8.804, 8.346], [10.024, 2.492, 7.331], [2.183, 3.877, 5.779], [6.558, 3.011, 9.754], [4.959, 3.397, 7.725], [2.813, 5.652, 15.348], [9.292, 3.219, 11.32], [3.728, 3.622, 5.349], [8.817, 10.15, 6.046], [9.662, 0.844, 5.314], [1.021, 2.878, 5.184], [1.15, 9.013, 8.344], [5.686, 2.245, 12.066], [6.276, 6.434, 9.121], [2.187, 6.271, 7.837], [10.488, 4.237, 11.731], [4.601, 1.204, 11.413], [5.723, 0.973, 8.124], [9.609, 8.273, 9.695], [2.341, 0.204, 9.848], [6.803, 7.678, 8.196], [1.872, 5.429, 5.37], [10.202, 9.527, 8.828], [5.679, 7.827, 7.027], [3.192, 1.127, 12.224], [5.149, 3.364, 6.097], [10.038, 2.383, 5.703], [9.385, 9.998, 7.547], [8.171, 4.303, 7.525], [5.798, 0.552, 6.542], [4.955, 10.125, 11.166], [9.48, 3.697, 8.273], [8.848, 3.365, 5.163], [9.287, 1.707, 11.927], [4.233, 8.568, 6.832], [8.212, 8.461, 10.505], [9.209, 3.109, 9.723], [7.244, 10.468, 6.162], [8.555, 5.945, 5.393], [9.135, 7.288, 6.112], [1.391, 2.37, 10.902], [5.367, 2.353, 8.88], [8.223, 7.359, 7.471], [0.26, 7.228, 6.29], [1.817, 6.752, 6.325], [8.934, 8.699, 5.311], [9.745, 0.265, 11.392], [1.653, 0.601, 22.668], [6.075, 4.082, 19.086], [4.248, 2.352, 21.583], [3.349, 5.933, 17.858], [9.496, 5.851, 21.56], [4.496, 2.341, 19.275], [3.131, 4.1, 21.288], [9.793, 9.282, 19.464], [8.376, 4.102, 21.275], [3.347, 2.454, 17.538], [5.618, 2.356, 23.056], [8.06, 9.346, 23.093], [6.912, 0.6, 22.679], [1.78, 9.287, 19.129], [4.248, 5.853, 21.58], [8.543, 5.956, 17.737], [9.494, 9.351, 21.559], [2.805, 2.349, 23.104], [4.983, 4.14, 14.349], [9.724, 5.783, 19.404], [2.349, 0.661, 17.394], [6.913, 4.101, 22.676], [10.863, 2.351, 23.035], [1.657, 4.099, 22.67], [2.484, 4.18, 12.642], [9.951, 7.706, 17.507], [7.072, 9.332, 19.248], [5.658, 0.608, 21.098], [5.658, 7.602, 21.096], [8.062, 5.851, 23.091], [2.803, 5.852, 23.097], [4.49, 9.417, 19.473], [8.377, 7.601, 21.272], [10.905, 0.605, 21.078], [1.73, 6.008, 19.279], [1.78, 2.369, 19.102], [10.906, 7.605, 21.08], [4.262, 1.967, 9.99], [5.096, -0.177, 17.197], [6.914, 7.599, 22.675], [8.517, 9.32, 17.768], [8.061, 2.352, 23.093], [1.657, 7.602, 22.668], [4.539, 5.81, 19.505], [4.246, 9.354, 21.579], [5.617, 9.354, 23.051], [7.461, 0.634, 17.635], [2.802, 9.352, 23.1], [3.342, 9.261, 17.691], [7.072, 5.884, 19.226], [5.917, 0.597, 19.009], [10.023, 0.338, 17.447], [10.864, 5.852, 23.034], [5.617, 5.853, 23.056], [7.503, 2.252, 15.538], [5.964, 7.612, 19.011], [7.739, 9.71, 15.744], [6.273, 3.884, 15.836], [2.014, 7.538, 17.483], [0.742, 4.211, 18.923], [9.494, 2.352, 21.56], [0.783, 0.616, 19.011], [3.13, 0.604, 21.285], [10.905, 4.1, 21.082], [9.798, 2.418, 19.327], [3.132, 7.605, 21.287], [5.656, 4.106, 21.097], [5.291, 2.208, 16.653], [10.861, 9.357, 23.033], [8.376, 0.601, 21.282], [5.416, 0.114, 14.46], [8.646, 2.222, 17.688], [7.538, 7.704, 14.654], [2.665, 2.792, 15.432], [9.655, 4.132, 14.987], [7.043, 2.317, 19.328], [6.421, 0.656, 15.867], [5.42, 7.739, 14.795], [7.681, 4.016, 17.656], [1.086, 7.05, 15.574], [10.209, 2.634, 16.456], [11.187, 7.69, 19.02], [7.771, 5.37, 15.604], [2.388, 4.196, 17.678], [7.39, 7.598, 17.388], [4.355, 9.104, 14.582], [10.318, 5.084, 16.991], [3.198, 4.18, 14.406], [0.741, 0.034, 12.031], [5.028, 4.605, 17.335], [4.562, 7.585, 17.585], [0.931, 1.003, 15.496]]}, "run_times": ["melt and quench of 2 cells with the learned potential PET-MAD, 64 runs (164 atoms): 3,334 to 6,077 s each on 4 vCPUs (AMD EPYC).", "r²SCAN relaxation, 127 runs (164 atoms): 115 to 1,108 s each on 16 vCPUs (AMD EPYC, Intel Xeon).", "HSE06 single point, 4 runs (164 atoms): 477 to 693 s each on 16 vCPUs (AMD EPYC)."]}